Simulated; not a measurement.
{"material": "amorphous C₉₅H₅ at 3.152 g/cm³", "family": "covalent amorphous films", "design": {"base": "C", "second": "H", "second_percent": 5, "third": null, "third_percent": 0, "fourth": null, "fourth_percent": 0, "packing": 93}, "nominal_atomic_percent": {"C": 95.0, "H": 5.0}, "method": "One cell of this glass, which learned potentials quenched from the melt and DFT then relaxed. One cell's values scatter about the glass's. Springs hindered gas molecules from forming while it was hot, and where there is Si they also hinder any O from bonding to C or H. The density is an input. So fast a quench leaves far more dangling bonds than a real film has, and the composition may really crystallise or unmix. VASP then calculated the cells in r²SCAN+rVV10 at one k-point, without spin. A cell counts as relaxed if no force is over 0.15 eV/Å. A learned potential proposes how the ions follow a strain or a field, and directions in which it slides are pinned. That can leave one cell's modulus a fifth too high. The moduli are Voigt's averages, an upper bound. Neighbours are counted within 0.4 Å of the sum of their covalent radii but not across four-membered rings, and their means are over the atoms other than hydrogen. The mean bond length averages each kind of bond's median, and leaves out bonds to hydrogen. The formation energy is from the elements' crystals and molecules, whose runs had their own cutoff and k-meshes, with no correction. The electrons' responses are plain r²SCAN's. The spectrum is of independent electrons on a finer mesh, with the empty bands raised by HSE06's shift. The index is at 633 nm, from ε∞ in a finite field, with that spectrum's dispersion. A defect's absorption can pull a cell's index below √ε∞.", "check_against_measurements": {"summary": "Against measurements on deposited films, at their measured densities, this method's mean error, and its root-mean-square error in a change, were: Young's modulus 15% high and 31% (9 cases, and 4 with no value); index 31% high and 76% (10 cases, and 7 with no value); dielectric constant κ 4% low and 23% (13 cases, and 1 with no value). Over amorphous materials of all sorts, they were 1% high and 2% for 50 bond lengths, and 1% high and 13% for 53 coordination numbers. The index did no better than predicting no change. No formation energy or thermal conductivity was compared.", "properties": {"Young's modulus": {"bar": "missed, with an error in a change of 31%, against a bar of 22% and 143% for predicting no change", "least_change_taken_as_resolved": "37%"}, "dielectric constant κ": {"bar": "missed, with an error in a change of 23%, against a bar of 15% and 40% for predicting no change", "least_change_taken_as_resolved": "27%"}, "mean bond length": {"bar": "missed, with an error in a change of 2.7% among films, against a bar of 2% and 22% for predicting no change", "least_change_taken_as_resolved": "4%"}, "mean coordination number": {"bar": "missed, with an error in a change of 13% (15% among films), against a bar of 10% and 69% for predicting no change", "least_change_taken_as_resolved": "17%"}}, "failed": {"refractive index": "an error in a change of 76%, against a bar of 3.5% and 18% for predicting no change"}}, "atoms_in_the_cell": {"C": 100, "H": 6}, "density_g_per_cm3": 3.152, "youngs_modulus_gpa": 754.127, "mean_coordination": 3.76, "mean_bond_length_angstrom": 1.532, "formation_energy_ev_per_atom": 0.58, "pressure_gpa": 10.412, "bulk_modulus_gpa": 359.831, "shear_modulus_gpa": 327.681, "hse06_gap_between_levels_at_gamma_ev": 0.993, "failures": ["It gave no response to a field. The electrons didn't reach self-consistency."], "structure_from_the_learned_potential": {"cubic_cell_side_angstrom": 8.6, "positions_angstrom": {"C": [[0.542, 2.977, 3.706], [0.009, 5.282, 2.884], [8.382, 4.431, 5.718], [6.219, 7.553, 5.337], [3.197, 2.773, 0.106], [1.575, 1.487, 2.093], [0.773, 1.64, 6.742], [4.458, 6.355, 2.611], [1.845, 2.541, 3.192], [6.814, 6.81, 2.052], [0.936, 3.791, 5.047], [1.686, 6.415, 5.41], [3.565, 1.143, 5.383], [7.801, 0.003, 0.501], [2.033, 5.328, 7.547], [5.916, 1.168, 8.352], [2.905, 0.825, 1.812], [8.171, 1.569, 3.484], [0.365, 8.443, 8.186], [4.194, 2.948, 2.484], [6.514, 3.881, 4.019], [7.944, 5.182, 0.534], [5.022, 1.058, 5.924], [6.464, 3.427, 8.571], [2.706, 0.397, 8.044], [2.47, 7.493, 4.798], [5.257, 3.289, 7.591], [1.474, 5.587, 3.19], [8.311, 3.823, 7.068], [4.955, 1.749, 7.356], [7.165, 1.107, 4.509], [3.227, 0.284, 3.114], [7.31, 5.974, 3.099], [2.957, 3.583, 3.114], [2.892, 7.913, 7.034], [0.187, 4.506, 1.555], [5.63, 5.925, 0.129], [3.424, 5.833, 1.681], [2.433, 4.765, 2.3], [7.316, 8.456, 4.993], [7.952, 1.59, 0.925], [1.59, 2.897, 6.258], [5.855, 1.788, 4.78], [4.298, 5.986, 6.51], [6.273, 5.32, 3.939], [6.66, 5.532, 1.163], [4.023, 4.012, 8.253], [0.27, 6.74, 5.273], [3.454, 1.771, 7.611], [1.25, 3.869, 7.44], [5.9, 1.206, 2.382], [0.92, 1.915, 0.721], [5.293, 7.289, 2.115], [6.518, 8.405, 8.198], [2.542, 7.741, 3.504], [7.236, 1.943, 2.31], [5.297, 3.873, 6.142], [6.031, 3.205, 5.058], [8.061, 7.467, 1.423], [1.257, 0.968, 8.087], [7.021, 3.406, 2.656], [2.443, 6.831, 1.202], [5.293, 7.439, 8.416], [7.134, 2.109, 8.4], [1.055, 0.539, 5.637], [1.69, 7.037, 2.572], [7.933, 5.738, 5.479], [5.215, 8.157, 6.001], [1.564, 4.474, 1.141], [4.353, 4.995, 0.784], [8.394, 3.847, 2.778], [3.753, 3.816, 5.832], [3.85, 1.983, 1.334], [1.773, 6.689, 6.937], [0.549, 0.629, 2.812], [1.95, 5.109, 4.606], [7.364, 4.485, 7.975], [6.264, 4.074, 1.541], [6.469, 6.047, 5.295], [3.358, 4.401, 4.399], [0.472, 7.898, 2.438], [6.351, 5.456, 7.562], [2.581, 8.595, 5.734], [3.431, 4.854, 7.1], [3.097, 8.301, 0.817], [0.018, 8.076, 5.306], [3.875, 1.062, 3.951], [7.983, 2.297, 7.068], [4.913, 4.193, 2.017], [5.14, 1.058, 1.078], [4.388, 7.398, 7.034], [4.866, 5.194, 3.33], [4.973, 1.849, 3.422], [0.18, 6.349, 0.282], [4.656, 8.149, 0.991], [1.693, 3.239, 0.236], [3.042, 2.451, 6.167], [5.632, 5.362, 6.327], [0.559, 7.204, 7.729], [1.635, 5.787, 0.385]], "H": [[6.937, 8.238, 7.226], [6.088, 0.219, 2.78], [7.348, 2.108, 6.226], [2.201, 1.913, 3.982], [3.911, 6.137, 5.505], [1.141, 1.098, 4.725]]}}, "structure_relaxed_by_dft": {"cubic_cell_side_angstrom": 8.6, "positions_angstrom": {"C": [[0.543, 2.973, 3.7], [0.016, 5.284, 2.865], [8.402, 4.434, 5.732], [6.212, 7.547, 5.346], [3.195, 2.773, 0.111], [1.609, 1.481, 2.122], [0.76, 1.633, 6.733], [4.445, 6.36, 2.629], [1.862, 2.554, 3.194], [6.802, 6.786, 2.059], [0.953, 3.794, 5.047], [1.679, 6.408, 5.404], [3.56, 1.149, 5.392], [7.809, 0.003, 0.513], [2.026, 5.318, 7.549], [5.927, 1.172, 8.355], [2.93, 0.828, 1.809], [8.172, 1.58, 3.482], [0.361, 8.447, 8.183], [4.209, 2.958, 2.486], [6.51, 3.879, 4.028], [7.933, 5.198, 0.519], [5.017, 1.057, 5.93], [6.465, 3.439, 8.589], [2.703, 0.397, 8.043], [2.472, 7.484, 4.787], [5.257, 3.283, 7.594], [1.478, 5.594, 3.172], [8.293, 3.806, 7.065], [4.962, 1.752, 7.361], [7.161, 1.102, 4.512], [3.26, 0.279, 3.113], [7.323, 5.981, 3.139], [2.964, 3.593, 3.11], [2.887, 7.907, 7.034], [0.175, 4.525, 1.552], [5.62, 5.942, 0.117], [3.428, 5.819, 1.674], [2.434, 4.77, 2.292], [7.305, 8.448, 4.98], [7.951, 1.592, 0.938], [1.584, 2.889, 6.259], [5.849, 1.778, 4.769], [4.28, 5.975, 6.522], [6.285, 5.32, 3.938], [6.648, 5.561, 1.139], [4.019, 4.005, 8.256], [0.268, 6.726, 5.215], [3.452, 1.769, 7.614], [1.241, 3.86, 7.439], [5.9, 1.205, 2.38], [0.925, 1.908, 0.732], [5.28, 7.298, 2.129], [6.525, 8.409, 8.197], [2.578, 7.724, 3.494], [7.236, 1.949, 2.314], [5.283, 3.86, 6.147], [6.031, 3.203, 5.065], [8.053, 7.468, 1.464], [1.252, 0.967, 8.084], [7.024, 3.412, 2.646], [2.464, 6.828, 1.196], [5.299, 7.443, 8.405], [7.133, 2.114, 8.414], [1.048, 0.526, 5.628], [1.717, 7.041, 2.547], [7.939, 5.728, 5.498], [5.208, 8.151, 6.011], [1.556, 4.47, 1.138], [4.36, 4.998, 0.777], [8.395, 3.853, 2.78], [3.734, 3.807, 5.851], [3.863, 1.986, 1.332], [1.766, 6.678, 6.933], [0.586, 0.622, 2.846], [1.95, 5.104, 4.602], [7.351, 4.497, 7.964], [6.271, 4.079, 1.519], [6.469, 6.053, 5.327], [3.342, 4.394, 4.412], [0.489, 7.906, 2.439], [6.346, 5.479, 7.53], [2.575, 8.587, 5.729], [3.417, 4.836, 7.109], [3.107, 8.301, 0.809], [0.018, 8.062, 5.264], [3.867, 1.075, 3.957], [7.965, 2.293, 7.074], [4.922, 4.205, 2.012], [5.143, 1.063, 1.074], [4.381, 7.396, 7.034], [4.882, 5.2, 3.325], [4.972, 1.862, 3.415], [0.191, 6.368, 0.29], [4.659, 8.151, 0.977], [1.685, 3.231, 0.247], [3.037, 2.434, 6.179], [5.609, 5.341, 6.328], [0.558, 7.21, 7.732], [1.639, 5.789, 0.381]], "H": [[6.949, 8.262, 7.223], [6.111, 0.211, 2.771], [7.297, 2.1, 6.255], [2.224, 1.949, 4.0], [3.868, 6.126, 5.524], [1.142, 1.09, 4.709]]}}, "run_times": ["melt and quenches on learned NEPs in LAMMPS, and an anneal on PET-MAD-S 1.6, 6 runs (101 to 106 atoms): 7,934 to 8,617 s each on 4 vCPUs (AMD EPYC).", "r²SCAN+rVV10 relaxation in VASP, 5 runs (101 to 106 atoms): 252 to 385 s each on 16 vCPUs (AMD EPYC, Intel Xeon).", "a step, with no result, 3 runs: 33 to 2,043 s each on 16 vCPUs (AMD EPYC, Intel Xeon).", "r²SCAN+rVV10 elastic constants in VASP, 5 runs (101 to 106 atoms): 285 to 948 s each on 16 vCPUs (AMD EPYC, Intel Xeon).", "HSE06 levels in VASP, 3 runs (101 to 106 atoms): 40 to 535 s each on 16 vCPUs (AMD EPYC, Intel Xeon).", "r²SCAN optical spectrum in VASP, 3 runs (101 to 106 atoms): 401 to 555 s each on 16 vCPUs (AMD EPYC)."]}